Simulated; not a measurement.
{"formula": "Rb2CuScCl6", "space_group": "Fm-3m", "property": "effective masses", "method": {"name": "r²SCAN+rVV10 without spin–orbit coupling or phonons, as the bare bands' conductivity masses, averaged over each edge's carriers at 300 K", "program": "The DFT code and BoltzTraP2 26.3.1"}, "notes": ["The distance to the next band is the least at one k-point, among the states within 0.1 eV of the edge.", "Spin–orbit coupling splits a degenerate valence top, and in our tests on nine cubic crystals made the holes' density-of-states mass 1.8 times lighter.", "The remaining notes are on the crystal's structure and ground state.", "r²SCAN binds monovalent Cu in halides too weakly against divalent Cu and the metal, by 0.3 to 0.5 eV for each Cu atom in our tests against measurement. So it makes the real CuCl, CuBr and CuI unstable, and halides with less Cu too stable.", "r²SCAN+rVV10 puts Cu's and Ag's filled d levels too high, so such a compound's gap is typically 1 to 2 eV too narrow, and can close."], "caution": "Some of these results are doubtful; see the notes after them.", "structure": {"cell": {"a": 9.957}, "sites": [["Rb", "8c", 0.25, 0.25, 0.25], ["Cu", "4a", 0, 0, 0], ["Sc", "4b", 0.5, 0.5, 0.5], ["Cl", "24e", 0.2506, 0, 0]], "relaxed_in": "r²SCAN+rVV10", "starting_structure": "a calculated one from the Open Quantum Materials Database"}, "values": {"electron_mass_mₑ": 7.7, "electron_density_of_states_mass_mₑ": 19, "effective_density_of_conduction_states_at_300_K_per_cm3": 2e+21, "conduction_bottom_at": "Γ", "distance_to_the_next_conduction_band_eV": 0.0, "hole_mass_mₑ": 2.2, "hole_density_of_states_mass_mₑ": 13, "effective_density_of_valence_states_at_300_K_per_cm3": 1.2e+21, "valence_top_at": "L", "distance_to_the_next_valence_band_eV": 0.0}, "ground_state": {"method": "r²SCAN+rVV10", "program": "dft", "energy_above_hull_meV_per_atom": 16, "magnetic_order": "none"}, "notes_on_the_results": {"notes": ["Three bands meet at the conduction bottom, to within 5 meV.", "Two bands meet at the valence top, to within 5 meV.", "The gap of these bands, 2.07 eV, is well under HSE06's with spin–orbit coupling, 3.67, so their edges may be other states than the real ones, or have other shapes."], "on_the_method": {"known_error": "We have no test on bands as narrow as its electrons', whose masses depend strongly on the functional, and whose real carriers often hop as small polarons."}}, "run_times": {"this_property": ["r²SCAN+rVV10 single point with band energies, 3 runs (10 atoms, 4×4×4 k-mesh): from 5 s (bands at 16 k-points) to 8 s (bands at 1 k-point) on 4 vCPUs (AMD EPYC), summing to 20 s.", "r²SCAN+rVV10 single point with band energies, 4 runs (10 atoms, 4×4×4 k-mesh): from 10 s (bands at 213 k-points) to 36 s (bands at 320 k-points) on 16 vCPUs (Intel Xeon), summing to 75 s.", "BoltzTraP2, band interpolation and Boltzmann transport (10 atoms, 6 bands, 306 irreducible k-points): 9 s on 4 vCPUs (AMD EPYC).", "Together these used 22 vCPU-minutes."]}}